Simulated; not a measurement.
{"formula": "Na6VH8", "space_group": "Fm-3m", "property": "Bader charges", "method": {"name": "r²SCAN, with Bader's analysis of the density", "program": "our DFT code", "known_error": "In our tests on over 100 crystals, our DFT code's and VASP's mean charges of an element differed by 0.01 e in the median, and by about 0.3 e at most, in perchlorates, where our DFT code's match a calculation with all the electrons."}, "notes": ["Sites are numbered by element in the order of the structure's list, and are given only where an element's atoms differ by 0.05 e or more.", "A Bader charge is not an oxidation state: in a salt it's usually smaller, and in an alloy it also counts how the atoms share the space.", "Our own script averages the atoms' charges, and gives any maximum of the density on a bond between two like atoms of a non-metal or metalloid to those atoms.", "The remaining notes are on the crystal's structure and ground state.", "r²SCAN can choose the wrong magnetic order, or give one to a crystal that really has none."], "caution": "The crystal's structure or ground state is in some doubt; see the notes after the results.", "values": {"mean_charges_e": {"Na": 0.83, "V": 1.15, "H": -0.76}, "charges_of_unlike_sites_e": {"H1": -0.82, "H2": -0.75}, "mean_basin_volumes_Å3": {"Na": 9.9, "V": 13.4, "H": 15.7}}, "structure": {"cell": {"a": 9.32}, "sites": [["Na", "24d", 0, 0.25, 0.25], ["V", "4a", 0, 0, 0], ["H", "8c", 0.25, 0.25, 0.25], ["H", "24e", 0.2042, 0, 0]], "relaxed_in": "r²SCAN", "starting_structure": "a calculated one, made by putting other elements into a structure from the Materials Project or the Crystallography Open Database and relaxing it with the learned potential PET-OMat"}, "ground_state": {"method": "r²SCAN", "program": "our DFT code", "energy_above_hull_meV_per_atom": 0, "magnetic_order": "antiferromagnetic"}, "notes_on_the_results": {"notes": ["The remaining notes are on the crystal's structure and ground state.", "Without a U, the gap in r²SCAN of a compound with moments on an open d shell can be several times too narrow."]}, "run_times": {"this_property": ["Our DFT code, r²SCAN single point with Bader charges (30 atoms, 108 k-points, spin-polarised): 24 s on 16 vCPUs (Intel Xeon)."]}}